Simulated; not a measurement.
{"formula": "TlTbP2Se6", "space_group": "P2_1", "property": "dielectric response", "method": {"name": "r²SCAN perturbation theory for the field, and r²SCAN+rVV10 finite displacements for the vibrations, at 0 K", "program": "our DFT code", "known_error": "In our tests against measurements, in r²SCAN, electronic permittivities of main-group and closed-shell compounds were typically 4% too high (65 crystals), and static ones under 20 were 4% off (85, mostly measured at room temperature), but no tested crystal had 4f in the core without being an oxide."}, "notes": ["The indices and the reflectance, at normal incidence, hold well below the gap and above the vibrations, and the polarisability is by Clausius and Mossotti's relation. A single permittivity is a mean over directions, and the single index and the reflectance follow from the mean electronic permittivity. The principal indices are listed lowest first, and the birefringence is their spread.", "Tensors have x along a and y in the plane of a and b, and a Born tensor is that of the atom at its site's listed position, with a row for each direction of the field. An element's sites are numbered in the structure's order.", "The listed frequencies are harmonic, at Γ and transverse, with each degenerate set given once. Stability away from Γ wasn't calculated.", "The static permittivity is for a cell that keeps its shape, so it leaves out any part from a piezoelectric strain.", "The values leave out spin–orbit coupling.", "The remaining notes are on the crystal's structure and ground state.", "Tb is calculated as trivalent, with its 4f electrons held in the core, so their moment and levels are left out. Its PAW file is pslibrary's, regenerated with an added f projector that was set by agreement with VASP.", "The gap in r²SCAN+rVV10 is typically 20 to 30% too narrow, by our tests.", "The ground state's values with spin–orbit coupling are our DFT code's without it, plus the changes that VASP finds in r²SCAN, since our DFT code can't add it with our PAW files that hold 4f electrons in the core."], "structure": {"cell": {"a": 6.761, "b": 7.54, "c": 10.163, "beta": 90.83}, "sites": [["Tl", "2a", 0.1824, 0, 0.4916], ["Tb", "2a", 0.2862, 0.7779, 0.9981], ["P", "2a", 0.1865, 0.2865, 0.8225], ["P", "2a", 0.3125, 0.5065, 0.7012], ["Se", "2a", 0.0917, 0.6915, 0.2601], ["Se", "2a", 0.0993, 0.7178, 0.7297], ["Se", "2a", 0.129, 0.4113, 0.0164], ["Se", "2a", 0.3517, 0.411, 0.5057], ["Se", "2a", 0.425, 0.0859, 0.8275], ["Se", "2a", 0.4267, 0.0875, 0.1752]], "relaxed_in": "r²SCAN+rVV10", "starting_structure": "a calculated one from the Materials Project"}, "values": {"static_permittivity": 12.4, "electronic_permittivity": 7.51, "ionic_permittivity": 4.92, "refractive_index": 2.74, "principal_refractive_indices": [2.725, 2.727, 2.77], "birefringence": 0.045, "reflectance_below_the_gap": 0.217, "electronic_polarisability_Å3_per_formula_unit": 42.3, "static_permittivity_tensor": [[13.3, 0, 0.7], [0, 11.7, 0], [0.7, 0, 12.3]], "electronic_permittivity_tensor": [[7.48, 0, 0.1], [0, 7.44, 0], [0.1, 0, 7.62]], "born_charges_e": [{"site": "Tl", "mean": 2.15, "tensor": [[2.21, 0.01, 0.26], [0.09, 2.01, -0.01], [0.1, 0.33, 2.24]]}, {"site": "Tb", "mean": 3.56, "tensor": [[3.82, 0.27, 0.19], [0.34, 3.63, 0.35], [-0.13, 0.6, 3.22]]}, {"site": "P1", "mean": 1.73, "tensor": [[2.57, -0.56, 0.35], [-0.43, 1.67, 0.44], [0.34, -0.01, 0.95]]}, {"site": "P2", "mean": 2.02, "tensor": [[1.45, -0.33, 0.03], [-0.62, 1.66, 0.69], [0.32, 0.58, 2.96]]}, {"site": "Se1", "mean": -1.65, "tensor": [[-1.81, 0.14, 0.22], [0.24, -1.32, -0.19], [0.09, -0.36, -1.8]]}, {"site": "Se2", "mean": -1.51, "tensor": [[-1.13, 0.34, -0.49], [0.43, -1.74, -0.16], [-0.44, 0.11, -1.66]]}, {"site": "Se3", "mean": -1.39, "tensor": [[-2.01, -0.41, -0.03], [-0.48, -1.34, 0.25], [0.03, 0.09, -0.8]]}, {"site": "Se4", "mean": -1.77, "tensor": [[-1.64, -0.14, 0.31], [-0.18, -1.27, -0.63], [0.22, -0.76, -2.42]]}, {"site": "Se5", "mean": -1.65, "tensor": [[-1.85, 0.36, -0.41], [0.47, -2.03, 0.39], [-0.29, 0.21, -1.09]]}, {"site": "Se6", "mean": -1.49, "tensor": [[-1.61, -0.45, -0.42], [-0.24, -1.27, 0.08], [-0.24, -0.13, -1.59]]}], "infrared_active_frequencies_cm-1": [34, 36, 37, 42, 44, 51, 64, 65, 67, 67, 73, 75, 77, 82, 86, 87, 90, 91, 98, 98, 100, 103, 104, 113, 114, 118, 119, 124, 125, 128, 133, 139, 142, 148, 150, 154, 156, 160, 162, 168, 168, 182, 185, 220, 222, 293, 294, 426, 430, 433, 439, 450, 452, 472, 476, 500, 504], "permittivity_that_each_adds": [0.1, 0.27, 0.0, 0.2, 0.07, 0.67, 0.07, 0.36, 0.2, 0.0, 0.01, 0.09, 0.14, 0.35, 0.35, 0.02, 0.01, 0.06, 0.02, 0.07, 0.02, 0.11, 0.0, 0.19, 0.19, 0.13, 0.03, 0.01, 0.09, 0.0, 0.02, 0.02, 0.18, 0.0, 0.01, 0.08, 0.02, 0.08, 0.07, 0.05, 0.0, 0.06, 0.1, 0.01, 0.01, 0.05, 0.03, 0.11, 0.02, 0.03, 0.02, 0.01, 0.0, 0.0, 0.03, 0.07, 0.03], "other_optical_frequencies_cm-1": [], "highest_polar_longitudinal_frequency_cm-1": 507}, "ground_state": {"method": "r²SCAN+rVV10", "program": "our DFT code", "energy_above_hull_meV_per_atom": 0, "magnetic_order_without_4f_moments": "none"}, "notes_on_the_results": {"notes": ["Of the 4.92 that the ions add to the mean permittivity, 0.67 comes from the vibration at 51 cm⁻¹ (kinetic energy 71% Tl and 22% Se). The lowest vibration that adds 0.1 or more is at 34 cm⁻¹ (76% Tl and 20% Se), and adds 0.10. The polar vibrations' mean frequency, weighted by what each adds and taken over inverse squares, is 67 cm⁻¹.", "The lowest optical vibration's kinetic energy is 76% Tl and 20% Se, and the highest one's 85% P and 15% Se."]}, "run_times": {"this_property": ["Our DFT code, r²SCAN+rVV10 finite-difference Γ-point phonons with their ground state (20 atoms, 36 k-points): 76 min on 16 vCPUs (Intel Xeon).", "Our DFT code, r²SCAN DFPT permittivity and Born charges with their ground state (20 atoms, 36 k-points, 4×4×4 k-mesh for the field's response in a reduced basis): 7.8 min on 16 vCPUs (Intel Xeon).", "Together these used 22 vCPU-hours."]}}